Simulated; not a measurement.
{"formula": "Cs3KAu2Bi2", "space_group": "Pm", "property": "Bader charges", "method": {"name": "r²SCAN+rVV10, with Bader's analysis of the density", "program": "our DFT code", "known_error": "In our tests on over 100 crystals, our DFT code's and VASP's mean charges of an element differed by 0.01 e in the median, and by about 0.3 e at most, in perchlorates, where our DFT code's match a calculation with all the electrons."}, "notes": ["Sites are numbered by element in the order of the structure's list, and are given only where an element's atoms differ by 0.05 e or more.", "A Bader charge is not an oxidation state: in a salt it's usually smaller, and in an alloy it also counts how the atoms share the space.", "Our own script averages the atoms' charges, and gives any maximum of the density on a bond between two like atoms of a non-metal or metalloid to those atoms.", "The values leave out spin–orbit coupling."], "caution": "The crystal's structure or ground state is in some doubt; see the notes after the results.", "values": {"mean_charges_e": {"Cs": 0.7, "K": 0.76, "Au": -0.71, "Bi": -0.72}, "charges_of_unlike_sites_e": {"Cs1": 0.67, "Cs2": 0.71, "Cs3": 0.72}, "mean_basin_volumes_Å3": {"Cs": 40.7, "K": 25.8, "Au": 35.8, "Bi": 52.9}}, "structure": {"cell": {"a": 6.548, "b": 7.156, "c": 7.433, "beta": 110.98}, "sites": [["Cs", "1a", 0, 0, 0], ["Cs", "1a", 0.3573, 0, 0.6857], ["Cs", "1b", 0.3161, 0.5, 0.4167], ["K", "1b", 0.6604, 0.5, 0.1007], ["Au", "2c", 0.8428, 0.2532, 0.5398], ["Bi", "1a", 0.6045, 0, 0.272], ["Bi", "1b", 0.0546, 0.5, 0.8282]], "relaxed_in": "r²SCAN+rVV10", "starting_structure": "a calculated one from the Open Quantum Materials Database"}, "ground_state": {"method": "r²SCAN+rVV10", "program": "our DFT code", "energy_above_hull_meV_per_atom": 9, "magnetic_order": "none"}, "notes_on_the_results": {"notes": ["The remaining notes are on the crystal's structure and ground state.", "The crystal's relaxation moved far from the starting structure.", "Spin–orbit coupling narrows the gap in r²SCAN+rVV10 little, if at all. In our tests on such compounds of Pb, Bi or Po, that gap was typically 20 to 30% narrower than HSE06's, which may itself be too wide."]}, "run_times": {"this_property": ["Our DFT code, r²SCAN+rVV10 single point with Bader charges (8 atoms, 120 k-points): 67 s on 4 vCPUs (Intel Xeon)."]}}